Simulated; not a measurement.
{"formula": "Cs2SrCaF6", "space_group": "P4/mmm", "property": "spin–orbit splittings at the band edges", "method": {"name": "r²SCAN with spin–orbit coupling", "program": "dft", "known_error": "In our tests on 11 semiconductors with no atom heavier than tellurium, r²SCAN's split-off energies were typically 5% under the measured ones (in Carrier and Wei, arXiv:cond-mat/0403409), while its gaps are usually too narrow, and its spin splittings have had only one test against measurement (Sakano et al., arXiv:1205.3005)."}, "notes": ["The bands, and so the gap, were made self-consistent with spin–orbit coupling, with no atom moved.", "The crystal has an inversion, which with time reversal keeps every level twofold, so no band's spins are split.", "The remaining notes are on the crystal's structure and ground state.", "The gap of a halide in r²SCAN is typically 25 to 35% too narrow, by our tests."], "structure": {"cell": {"a": 4.653, "c": 9.263}, "sites": [["Cs", "2g", 0, 0, 0.2575], ["Sr", "1c", 0.5, 0.5, 0], ["Ca", "1d", 0.5, 0.5, 0.5], ["F", "2e", 0, 0.5, 0.5], ["F", "2f", 0, 0.5, 0], ["F", "2h", 0.5, 0.5, 0.2608]], "relaxed_in": "r²SCAN", "starting_structure": "a calculated one from the Alexandria database"}, "values": {"r²SCAN_gap_without_the_coupling_eV": 7.46, "r²SCAN_gap_with_the_coupling_eV": 7.42, "valence_top_at": "Γ", "conduction_bottom_at": "Γ", "valence_spin_splitting_meV": 0, "valence_spin_splitting_coefficient_α_eV_Å": 0, "conduction_spin_splitting_meV": 0, "conduction_spin_splitting_coefficient_α_eV_Å": 0}, "ground_state": {"method": "r²SCAN", "program": "dft", "energy_above_hull_meV_per_atom": 21, "magnetic_order": "none"}, "notes_on_the_results": {"notes": ["Without the coupling, neither edge is a threefold level that lies clear of the other bands, so no split-off energy is given."]}, "run_times": {"this_property": ["r²SCAN+SOC single point with band energies (10 atoms, 75 k-points, with a search for the band edges over many further k-points): 8 s on 16 vCPUs (Intel Xeon)."]}}